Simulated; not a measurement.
{"formula": "C4H8ClCuOS", "space_group": "P2_1/c", "property": "Bader charges", "method": {"name": "r²SCAN+rVV10, with Bader's analysis of the density", "program": "our DFT code", "known_error": "In our tests on over 100 crystals, our DFT code's and VASP's mean charges of an element differed by 0.01 e in the median, and by about 0.3 e at most, in perchlorates, where our DFT code's match a calculation with all the electrons."}, "notes": ["Sites are numbered by element in the order of the structure's list, and are given only where an element's atoms differ by 0.05 e or more.", "A Bader charge is not an oxidation state: in a salt it's usually smaller, and in an alloy it also counts how the atoms share the space.", "Our own script averages the atoms' charges, and gives any maximum of the density on a bond between two like atoms of a non-metal or metalloid to those atoms.", "The remaining notes are on the crystal's structure and ground state.", "r²SCAN binds monovalent Cu in halides too weakly against divalent Cu and the metal, by 0.3 to 0.5 eV for each Cu atom in our tests against measurement. So it makes the real CuCl, CuBr and CuI unstable, and halides with less Cu too stable.", "r²SCAN+rVV10 puts Cu's and Ag's filled d levels too high, so such a compound's gap is typically 0.6 to 1.1 eV too narrow, and can close."], "values": {"mean_charges_e": {"Cu": 0.58, "H": 0.07, "C": 0.19, "O": -1.12, "S": -0.07, "Cl": -0.69}, "charges_of_unlike_sites_e": {"H1": 0.08, "H2": 0.07, "H3": 0.1, "H4": 0.02, "H5": 0.07, "H6": 0.04, "H7": 0.1, "H8": 0.06, "C1": -0.12, "C2": -0.12, "C3": 0.49, "C4": 0.52}, "mean_basin_volumes_Å3": {"Cu": 14.2, "H": 5.9, "C": 8.1, "O": 13.7, "S": 18.4, "Cl": 28.8}}, "structure": {"cell": {"a": 9.166, "b": 6.382, "c": 11.144, "beta": 103.36}, "sites": [["Cu", "4e", 0.0114, 0.0627, 0.142], ["H", "4e", 0.1032, 0.0545, 0.4354], ["H", "4e", 0.2366, 0.2567, 0.489], ["H", "4e", 0.2645, -0.0057, 0.6748], ["H", "4e", 0.2717, 0.5973, 0.8107], ["H", "4e", 0.3289, 0.5161, 0.3382], ["H", "4e", 0.361, 0.1361, 0.1766], ["H", "4e", 0.363, 0.5881, 0.9704], ["H", "4e", 0.5068, 0.1861, 0.7445], ["C", "4e", 0.1943, 0.1463, 0.4141], ["C", "4e", 0.2895, 0.0876, 0.7592], ["C", "4e", 0.3174, 0.0068, 0.3892], ["C", "4e", 0.4028, 0.2414, 0.2551], ["O", "4e", 0.4401, 0.1242, 0.3662], ["S", "4e", 0.112, 0.1966, 0.7788], ["Cl", "4e", 0.159, 0.6523, 0.5425]], "relaxed_in": "r²SCAN+rVV10", "starting_structure": "a measured one from the Crystallography Open Database"}, "ground_state": {"method": "r²SCAN+rVV10", "program": "our DFT code", "energy_above_hull_meV_per_atom": 141, "magnetic_order": "none"}, "notes_on_the_results": {"notes": ["The basins leave out 3% of the cell, where the density is under 0.001 electrons per bohr³.", "The remaining notes are on the crystal's structure and ground state.", "Its volume ends 7% smaller than in the measured structure from which it began. The calculation leaves out thermal and zero-point expansion."]}, "run_times": {"this_property": ["Our DFT code, r²SCAN+rVV10 single point with Bader charges (64 atoms, 60 k-points): 38 s on 16 vCPUs (AMD EPYC)."]}}